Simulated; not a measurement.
{"formula": "In2SnO5", "space_group": "Cmcm", "property": "point defect", "of": {"defect": "Sn on In's site"}, "method": {"name": "r²SCAN supercell at one k-point, searched from several starting structures in PBEsol, corrected for its size, and set against HSE06's band edges", "program": "VASP 6.6.1, with our DFT code for the band edges and the permittivity, and pydefect 0.10.1 for the correction"}, "notes": ["Charges from +1 to −1 were calculated, in a supercell of 80 atoms whose images lie 10.5 Å apart. There, at one mean-value k-point, away from Γ, VASP relaxed ten defect structures with PBEsol, and then, with r²SCAN, the best at each charge that the defect held. A relaxation stops, often at its first step in the second functional, once it is predicted to gain under 4 meV more in the first or 8 meV in the second, and that gain is counted. One that runs out of steps may have up to 50 meV left. The size correction (after Kumagai and Oba) uses a static permittivity of 8.4 to 12.8 by axis.", "The remaining notes are on the crystal's structure and ground state.", "The gap of an oxide of Zn, Cd, In or tetravalent Sn in r²SCAN is often half the real one."], "caution": "Some of these results are doubtful; see the notes after them.", "values": {"host_band_gap_eV": 2.92, "stable_charges": [1, 0], "transition_levels": [{"charges": "+1/0", "above_valence_band_eV": 2.89, "below_conduction_band_eV": 0.03, "kind": "shallow donor"}], "formation_energy_with_fermi_level_at_valence_band_top_eV": {"+1": -2.96, "0": -0.07}, "formation_energy_with_fermi_level_in_mid_gap_eV": -1.5, "growth_for_these_energies": {"favours_the_defect": "most", "chemical_potentials_from_elements_at_0_K_eV": {"Sn": 0.0, "In": -0.42}, "in_equilibrium_with": ["the phases into which the crystal would decompose, in its place", "elemental Sn", "solid In₂O₃ from the Materials Project", "solid SnO₂ from the Materials Project"]}, "opposite_growth": {"chemical_potentials_from_elements_at_0_K_eV": {"Sn": -3.41, "In": -2.98}, "in_equilibrium_with": ["the phases into which the crystal would decompose, in its place", "O₂ gas at 1000 K and 1 bar", "solid In₂O₃ from the Materials Project", "solid SnO₂ from the Materials Project"], "adds_to_formation_energy_eV": 0.85}}, "structure": {"cell": {"a": 4.019, "b": 10.726, "c": 10.5}, "sites": [["Sn", "4c", 0, 0.182, 0.25], ["In", "8f", 0, 0.1379, 0.5668], ["O", "4c", 0, 0.7451, 0.25], ["O", "8f", 0, 0.0503, 0.1158], ["O", "8f", 0, 0.2995, 0.0866]], "relaxed_in": "r²SCAN", "starting_structure": "a guess, made by putting other elements into a known structure and scaling its cell"}, "ground_state": {"method": "r²SCAN", "program": "our DFT code", "energy_above_hull_meV_per_atom": 58, "magnetic_order": "none"}, "notes_on_the_results": {"notes": ["Aligned by the mean electrostatic potential, HSE06's valence-band top lies 0.70 eV below r²SCAN's, and its conduction-band bottom 0.23 eV above r²SCAN's, whose gap is 2.00 eV with the supercell's settings. These values leave out spin–orbit coupling, which hardly changes the ground state's gap. Unless it is said below, a deep level stays put while those edges move, so its depth changes by that edge's shift.", "The level (+1/0) is shallow: no deeper state of its electron was found by a search that began in PBEsol, and a hydrogen-like model with a calculated band mass of 0.24 free-electron masses binds it by roughly 0.031 eV.", "At a charge of +1, it has 6 O at 2.03 to 2.24 Å, where In had 6 O at 2.08 to 2.37 Å.", "These energies put the crystal 58 meV per atom above its competing phases of other formulas, so it is taken as level with them, which narrows the chemical potentials' range or fixes them.", "At a charge of −1 the extra electrons spread widely from each of the search's usual starting structures that settled in PBEsol, whose conduction band lies too low. So four distorted starting structures were relaxed again at a k-point where that band lies 1.27 eV higher. None gave a settled structure with those electrons localised in the gap. A DX centre isn't ruled out.", "O₂ is taken as no richer than at 1000 K and 1 bar, and all else is at 0 K. No growth is in equilibrium with so unstable a crystal. Its own atoms' chemical potentials are on average 0.06 eV higher than those that are used, and one element's may be many times that, which would shift the formation energies, but not the levels. When neutral it costs about nothing, so it mixes freely with the host.", "Only the nearest neighbours are listed, so longer bonds may be left out. HSE06 often makes so wide a gap too narrow, by a few tenths of an eV or, in the widest, by over 2 eV, so levels may lie further from one edge or both than is given, and one just inside the true gap may be missed. The edges' error also passes into the formation energies of charged states, and of those with a shallow or localised carrier."], "on_the_method": {"known_error": "This sort of defect wasn't checked systematically, but donors' levels deeper than 0.1 eV were 0.4 eV from measured ones on average, and anion vacancies' 0.6 eV; formation energies were 0.5 eV off for Schottky and Frenkel pairs, nearly all in halides, and a like calculation of neutral oxygen vacancies was 0.8 eV off."}}, "run_times": {"this_property": ["Our DFT code, r²SCAN single point (16 atoms, 48 k-points): 8 s on 4 vCPUs (AMD EPYC).", "Our DFT code, HSE06 single point with band energies (16 atoms, 81 k-points, bands at 3 k-points): 2.0 min on 16 vCPUs (AMD EPYC).", "Our DFT code, r²SCAN single point with band energies (16 atoms, 96 k-points, bands at 4 k-points): 9 s on 4 vCPUs (AMD EPYC).", "Our DFT code, r²SCAN DFPT Γ-point phonons, permittivity and Born charges with their ground state (16 atoms, 80 k-points, further k-points of its own for the field's response): 72 s on 16 vCPUs (AMD EPYC).", "pydefect, finite-size charge corrections, 10 runs: 2 to 3 s each on 4 vCPUs (AMD EPYC), summing to 22 s.", "Its runs, timed or not, include those on the perfect crystal, and any on an element, but not those behind its hull of competing phases."]}}